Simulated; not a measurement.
{"material": "amorphous SiO₂/largely crystalline HfO₂ with an oxide layer of 50% Lu and 50% Pa", "family": "dipole layers between amorphous silica and largely crystalline hafnia", "design": {"dopant": "Lu", "codopant": "Pa", "share": 50}, "added_cations_1e14_per_cm2": {"Lu": 3.63, "Pa": 3.63}, "method": "Learned potentials made this structure. NEP89 quenched the two films, and PET-MAD relaxed them, and then, with every mass set to 25 u, melted the middle of the stack at 5000 K, held it at 3200 K for 4.5 ps, cooled it to 1400 K in 9 ps and then to 100 K, and relaxed it. r²SCAN at 500 eV (PAW, Γ point, dipole correction) then relaxed it for up to 12 steps, towards 0.12 eV/Å. Atoms tagged 0 stayed where the potentials put them, and those tagged 2 moved as one body. The undoped stacks' and crystalline oxides' values were calculated beforehand in the DFT code, with the same PAW files. A threshold shift is the vacuum step of a blank, which is the same stack with a layer of HfO₂, less this stack's.", "check_against_measurements": "This method missed its check: for six elements, differences between mean shifts were 0.32 V off, where 0.25 was allowed and predicting no change gives 0.44. That supports a large change's direction, and not its size. The other quantities are unchecked. No measured shift was compared for Lu. No measured shift was compared for Pa.", "limits": "There is no silicon channel, gate metal or fixed charge, and the layer was put at the interface by hand. The potentials have no explicit long-range electrostatics. PET-MAD's energies favour large dipoles more than r²SCAN's do, so it probably exaggerates differences between layers. The slab's free faces can set its gap. The melt's height is fixed by an assumed volume for each oxide, which the added thickness mostly repeats.", "note": "This is one small glass. Its step scatters from glass to glass by 0.6 to 1.2 V, depending on the layer, so only the mean of many is a prediction. A state's shares are as the DFT code divides it among the atoms, and another division would give other shares.", "zero_of_the_shifts": "The blank only adds HfO₂ to HfO₂, which should shift nothing, yet its vacuum step lies 0.26 ± 0.05 V from that of the stack with no layer, for an unknown cause. So the zero of these shifts is unsure by about that much, and those from the blank were mostly more negative than the measured ones.", "threshold_shift_of_all_cells_V": {"mean": 0.011, "standard_error": 0.061, "cells": 128, "mean_from_the_stack_with_no_layer": 0.276}, "r2SCAN": {"vacuum_step_hafnia_less_silica_eV": -1.024, "slab_gap_eV": 2.915, "highest_filled_state_shares": {"O": 0.95, "Si": 0.0, "Hf": 0.05, "Pa": 0.0, "Lu": 0.0}, "lowest_empty_state_shares": {"O": 0.09, "Si": 0.0, "Hf": 0.0, "Pa": 0.9, "Lu": 0.0}, "threshold_shift_V": -0.469, "largest_force_left_eV_per_angstrom": 0.097, "dopants": {"Lu": {"effective_coordination_number": 5.44, "oxygen_bond_angstrom": 2.18, "share_of_its_oxygens_on_Si": 0.3, "share_of_its_oxygens_on_Hf": 0.65}, "Pa": {"effective_coordination_number": 5.2, "oxygen_bond_angstrom": 2.169, "share_of_its_oxygens_on_Si": 0.36, "share_of_its_oxygens_on_Hf": 0.6}}, "Si_O_Si_bridges": 43, "oxygens_on_one_Si": 11, "O_O_bonds": 0}, "HSE06_on_that_structure": {"vacuum_step_hafnia_less_silica_eV": -1.115, "slab_gap_eV": 4.51}, "structure_from_the_learned_potentials": {"cell_angstrom": [10.5, 10.5, 29.0], "elements": "O Si Si O O Si Si O O Si O O Si O O O O O Si O O O O O O O O O Si O O Si O O O Si Si O O O Si O O O Si O O Si O O Si Si Si O Si O O O O Si O O Si Si Si O Si Si O O O O Hf Hf O Hf Hf O O O Hf Hf O O O O O O O O O O Hf O O O Hf Hf Hf O O O O O O Hf O Hf O O O O O O O O O Hf Hf Hf O O O Hf O O O Hf O O Hf Hf Hf O O Hf O O Hf O O Hf O Hf O O O O O Pa O Lu Pa Pa Lu O O O O O Lu O O Lu O O Pa O", "tags": "100010111110100100110000101010101110111100001000010111000110101000100110121112112212122212122221121221112221121211222221211111121211212222111122111111111111111111111111", "positions_angstrom": [[10.486, 0.106, 9.752], [2.773, 7.508, 5.893], [5.548, 6.995, 6.697], [3.584, 1.217, 7.638], [2.661, 1.847, 10.297], [3.217, 6.475, 8.403], [10.343, 4.685, 10.307], [9.662, 10.38, 15.817], [4.181, 10.407, 10.107], [4.594, 10.226, 11.701], [8.536, 2.254, 9.187], [2.497, 7.604, 7.492], [1.978, 2.928, 11.28], [8.548, 8.969, 5.735], [0.393, 4.509, 6.471], [8.484, 9.698, 17.895], [6.854, 7.806, 7.209], [10.115, 5.268, 8.834], [3.821, 1.29, 9.294], [3.845, 9.05, 12.466], [9.142, 8.653, 8.305], [6.147, 5.694, 5.935], [2.276, 0.732, 5.505], [8.913, 0.657, 7.272], [0.938, 3.529, 10.214], [10.33, 0.14, 5.127], [9.599, 5.037, 16.667], [8.212, 4.478, 7.178], [9.999, 0.232, 11.285], [4.796, 1.503, 5.355], [9.552, 1.762, 11.57], [2.027, 4.667, 6.425], [2.816, 6.74, 9.942], [8.679, 9.81, 11.493], [5.047, 2.275, 9.577], [0.05, 9.358, 8.725], [5.616, 3.77, 9.431], [1.91, 0.392, 14.862], [6.139, 9.648, 11.685], [0.51, 5.917, 11.112], [6.69, 4.342, 6.636], [7.545, 0.778, 5.011], [4.416, 7.71, 5.74], [2.776, 3.269, 6.015], [7.311, 0.015, 11.022], [5.593, 3.934, 7.778], [2.401, 5.958, 5.457], [9.656, 5.201, 7.287], [9.346, 6.672, 6.676], [7.171, 1.631, 11.493], [8.824, 0.057, 5.74], [4.361, 4.836, 11.873], [9.927, 9.402, 17.101], [0.742, 8.222, 9.653], [1.202, 10.078, 5.833], [2.55, 5.073, 7.913], [4.798, 6.534, 8.057], [9.119, 4.129, 11.17], [4.701, 4.838, 10.266], [6.364, 1.635, 5.768], [6.996, 3.819, 10.212], [6.475, 1.238, 7.351], [8.238, 2.794, 10.725], [3.366, 1.736, 6.122], [7.773, 1.135, 8.334], [0.888, 9.844, 7.423], [1.443, 7.216, 10.67], [8.456, 7.984, 7.001], [6.737, 3.186, 5.523], [4.2, 6.196, 12.735], [7.257, 0.031, 9.411], [1.851, 8.677, 5.239], [4.553, 3.766, 19.861], [4.593, 2.206, 23.563], [6.96, 5.32, 16.553], [8.158, 5.479, 19.761], [0.792, 8.411, 19.835], [2.842, 1.058, 23.987], [8.01, 3.959, 18.529], [5.524, 2.419, 18.786], [2.84, 10.123, 22.46], [6.345, 10.122, 22.458], [3.825, 9.013, 15.058], [4.593, 3.459, 21.981], [1.444, 7.135, 18.46], [6.345, 8.749, 23.928], [9.843, 8.748, 23.939], [8.104, 8.711, 21.976], [7.325, 7.124, 18.852], [2.84, 6.31, 23.988], [7.766, 3.562, 14.275], [4.593, 0.734, 22.172], [9.84, 4.868, 22.464], [8.092, 5.987, 22.168], [6.344, 1.057, 23.986], [2.608, 9.737, 20.242], [8.166, 8.84, 19.776], [4.592, 7.456, 23.56], [6.388, 3.396, 17.321], [1.084, 8.71, 21.976], [8.095, 3.461, 21.979], [9.849, 9.85, 20.346], [0.486, 10.301, 12.519], [7.069, 6.666, 13.999], [1.092, 0.738, 22.171], [2.839, 4.87, 22.466], [4.591, 5.984, 22.173], [1.28, 3.844, 19.8], [6.3, 4.885, 20.379], [6.344, 3.498, 23.934], [5.57, 0.64, 15.53], [8.095, 0.737, 22.168], [5.089, 3.2, 15.661], [9.565, 7.33, 19.938], [1.091, 3.459, 21.984], [2.838, 8.75, 23.928], [6.342, 6.309, 23.986], [8.095, 2.204, 23.561], [6.342, 4.871, 22.463], [7.452, 0.015, 16.049], [4.594, 8.709, 21.976], [3.888, 10.222, 17.96], [2.907, 2.481, 19.825], [3.304, 3.843, 16.576], [6.35, 9.737, 20.22], [10.13, 5.682, 14.209], [9.984, 4.737, 20.316], [8.094, 7.456, 23.559], [4.624, 7.556, 18.706], [9.838, 3.496, 23.938], [8.328, 5.341, 14.928], [3.71, 0.266, 16.048], [1.089, 7.457, 23.56], [2.896, 4.938, 20.385], [9.839, 6.305, 23.988], [9.843, 10.118, 22.461], [9.842, 1.053, 23.989], [1.09, 5.985, 22.172], [4.493, 9.196, 19.621], [4.652, 4.693, 17.928], [7.72, 1.883, 16.833], [5.881, 6.889, 17.284], [2.842, 3.499, 23.939], [1.092, 2.204, 23.566], [1.368, 2.424, 12.692], [2.789, 1.925, 16.881], [4.654, 1.05, 12.67], [1.682, 7.358, 14.881], [0.688, 9.716, 18.078], [5.268, 7.658, 14.132], [0.373, 2.238, 18.899], [9.583, 2.981, 17.423], [6.178, 2.232, 13.741], [0.091, 1.381, 14.09], [2.059, 0.918, 18.743], [2.829, 4.216, 11.896], [6.5, 8.535, 16.172], [5.356, 3.842, 12.665], [9.912, 7.878, 16.61], [7.772, 0.729, 14.201], [1.542, 5.753, 13.376], [1.653, 7.652, 12.182], [0.002, 2.69, 15.49], [2.084, 9.074, 13.669], [2.268, 4.786, 15.221], [4.65, 6.527, 15.695], [0.871, 6.26, 16.565], [1.676, 4.417, 17.832]]}, "structure_after_r2SCAN": {"cell_angstrom": [10.5, 10.5, 29.0], "elements": "O Si Si O O Si Si O O Si O O Si O O O O O Si O O O O O O O O O Si O O Si O O O Si Si O O O Si O O O Si O O Si O O Si Si Si O Si O O O O Si O O Si Si Si O Si Si O O O O Hf Hf O Hf Hf O O O Hf Hf O O O O O O O O O O Hf O O O Hf Hf Hf O O O O O O Hf O Hf O O O O O O O O O Hf Hf Hf O O O Hf O O O Hf O O Hf Hf Hf O O Hf O O Hf O O Hf O Hf O O O O O Pa O Lu Pa Pa Lu O O O O O Lu O O Lu O O Pa O", "tags": "100010111110100100110000101010101110111100001000010111000110101000100110121112112212122212122221121221112221121211222221211111121211212222111122111111111111111111111111", "positions_angstrom": [[10.486, 0.115, 9.73], [2.773, 7.508, 5.893], [5.548, 6.995, 6.697], [3.584, 1.217, 7.638], [2.692, 1.907, 10.274], [3.217, 6.475, 8.403], [10.335, 4.688, 10.296], [9.608, 10.472, 15.586], [4.179, 10.429, 10.034], [4.55, 10.31, 11.631], [8.535, 2.27, 9.165], [2.497, 7.604, 7.492], [1.988, 2.984, 11.24], [8.548, 8.969, 5.735], [0.393, 4.509, 6.471], [8.407, 9.829, 17.645], [6.854, 7.806, 7.209], [10.115, 5.268, 8.834], [3.835, 1.329, 9.268], [3.786, 9.114, 12.34], [9.142, 8.653, 8.305], [6.147, 5.694, 5.935], [2.276, 0.732, 5.505], [8.913, 0.657, 7.272], [0.911, 3.523, 10.181], [10.33, 0.14, 5.127], [9.517, 5.168, 16.54], [8.212, 4.478, 7.178], [9.976, 0.256, 11.244], [4.796, 1.503, 5.355], [9.54, 1.788, 11.534], [2.027, 4.667, 6.425], [2.82, 6.745, 9.939], [8.655, 9.838, 11.472], [5.081, 2.281, 9.578], [0.05, 9.358, 8.725], [5.625, 3.782, 9.412], [1.813, 0.472, 14.756], [6.106, 9.728, 11.704], [0.517, 5.926, 11.081], [6.69, 4.342, 6.636], [7.545, 0.778, 5.011], [4.416, 7.71, 5.74], [2.776, 3.269, 6.015], [7.292, 0.063, 11.018], [5.593, 3.934, 7.778], [2.401, 5.958, 5.457], [9.656, 5.201, 7.287], [9.346, 6.672, 6.676], [7.153, 1.682, 11.448], [8.824, 0.057, 5.74], [4.338, 4.928, 11.76], [9.85, 9.504, 16.874], [0.742, 8.207, 9.604], [1.202, 10.078, 5.833], [2.55, 5.073, 7.913], [4.798, 6.534, 8.057], [9.11, 4.155, 11.167], [4.684, 4.873, 10.164], [6.364, 1.635, 5.768], [7.008, 3.868, 10.18], [6.475, 1.238, 7.351], [8.231, 2.826, 10.69], [3.366, 1.736, 6.122], [7.773, 1.135, 8.334], [0.888, 9.844, 7.423], [1.438, 7.226, 10.625], [8.456, 7.984, 7.001], [6.737, 3.186, 5.523], [4.252, 6.323, 12.554], [7.248, 0.04, 9.41], [1.851, 8.677, 5.239], [4.458, 3.956, 19.619], [4.491, 2.393, 23.289], [6.89, 5.46, 16.346], [8.069, 5.647, 19.501], [0.694, 8.577, 19.603], [2.74, 1.245, 23.713], [7.898, 4.08, 18.327], [5.43, 2.585, 18.578], [2.738, 10.311, 22.186], [6.243, 10.309, 22.184], [3.814, 9.148, 14.89], [4.49, 3.646, 21.707], [1.372, 7.297, 18.242], [6.243, 8.936, 23.654], [9.741, 8.936, 23.665], [8.002, 8.898, 21.702], [7.248, 7.289, 18.588], [2.738, 6.498, 23.714], [7.708, 3.721, 14.116], [4.491, 0.922, 21.898], [9.738, 5.056, 22.19], [7.99, 6.174, 21.894], [6.242, 1.244, 23.712], [2.515, 9.898, 19.99], [8.067, 9.002, 19.534], [4.49, 7.644, 23.286], [6.313, 3.538, 17.128], [0.982, 8.898, 21.702], [7.993, 3.648, 21.705], [9.745, 10.025, 20.068], [0.472, 10.355, 12.462], [7.091, 6.835, 13.802], [0.99, 0.925, 21.897], [2.737, 5.057, 22.192], [4.489, 6.171, 21.899], [1.189, 3.986, 19.569], [6.195, 5.083, 20.109], [6.242, 3.686, 23.66], [5.544, 0.761, 15.319], [7.993, 0.925, 21.894], [5.014, 3.295, 15.452], [9.472, 7.5, 19.699], [0.989, 3.647, 21.71], [2.736, 8.937, 23.654], [6.24, 6.496, 23.713], [7.993, 2.392, 23.288], [6.24, 5.058, 22.189], [7.408, 0.126, 15.847], [4.492, 8.896, 21.702], [3.838, 10.349, 17.735], [2.822, 2.648, 19.589], [3.227, 3.946, 16.385], [6.252, 9.902, 19.946], [10.114, 5.804, 14.126], [9.897, 4.907, 20.032], [7.992, 7.644, 23.285], [4.555, 7.698, 18.458], [9.736, 3.684, 23.664], [8.27, 5.488, 14.771], [3.676, 0.39, 15.847], [0.987, 7.645, 23.286], [2.792, 5.12, 20.116], [9.737, 6.492, 23.714], [9.741, 10.306, 22.188], [9.74, 1.241, 23.715], [0.988, 6.172, 21.898], [4.407, 9.313, 19.402], [4.589, 4.857, 17.672], [7.621, 2.004, 16.624], [5.807, 7.038, 17.048], [2.74, 3.687, 23.665], [0.99, 2.391, 23.292], [1.388, 2.5, 12.652], [2.734, 2.04, 16.675], [4.579, 1.147, 12.561], [1.65, 7.438, 14.78], [0.611, 9.858, 17.828], [5.284, 7.825, 13.885], [0.303, 2.373, 18.68], [9.471, 3.096, 17.25], [6.13, 2.346, 13.656], [0.034, 1.461, 13.984], [1.993, 1.06, 18.512], [2.803, 4.32, 11.807], [6.447, 8.661, 15.916], [5.313, 3.905, 12.537], [9.813, 7.976, 16.405], [7.771, 0.897, 14.032], [1.508, 5.83, 13.27], [1.618, 7.721, 12.11], [-0.054, 2.792, 15.364], [2.036, 9.144, 13.596], [2.234, 4.893, 15.044], [4.66, 6.69, 15.398], [0.777, 6.364, 16.415], [1.618, 4.571, 17.606]]}, "run_times": ["melt and quench of 2 cells with the learned potential PET-MAD, 64 runs (168 atoms): 2,762 to 5,632 s each on 4 vCPUs (AMD EPYC, Intel Xeon).", "r²SCAN relaxation, 128 runs (168 atoms): 359 to 2,607 s each on 16 vCPUs (AMD EPYC, Intel Xeon).", "HSE06 single point, 4 runs (168 atoms): 468 to 1,078 s each on 16 vCPUs (AMD EPYC, Intel Xeon)."]}